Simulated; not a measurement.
{"formula": "C4H16Cl2CuN4O8", "space_group": "P-1", "property": "electric field gradients and quadrupole couplings", "method": {"name": "r²SCAN+U+rVV10 (U = 3 eV on Cu)", "program": "dft", "known_error": "In our tests on 74 crystals, none a known magnet or with a U, 83 quadrupole couplings lay typically 10% from the measured ones, but small ones can be far off, and in four salts with nearly degenerate d orbitals Fe's Mössbauer splittings were mostly 1.6 to 3 times too large."}, "notes": ["The gradients are for atoms at rest. Vzz is the tensor's principal value of largest size. A coupling is the size of eQVzz/h, for the isotope's tabulated quadrupole moment Q (Stone, IAEA, INDC(NDS)-0833, 2021). A site's number counts its element's sites in the structure's order.", "The gradients are those of the magnetic state, whose order, uneven filling of the orbitals or slight distortion can give a site a gradient or an asymmetry that the structure's symmetry forbids. Where it makes a site's atoms differ, the largest is given. An NQR line leaves out the hyperfine field of that order, which would split it.", "Our tests had no ²H, and no ¹⁴N in a molecule. Where water or a CH₃, NH₃ or NH₄ group turns, a measured coupling is an average, and can be far smaller.", "The remaining notes are on the crystal's structure and ground state.", "In our tests on ten oxides and oxychlorides of divalent Cu, the gap in r²SCAN with a U missed measured ones by 0.4 eV on average, and was from 1.0 too narrow to 0.4 too wide.", "r²SCAN+U+rVV10 can choose the wrong magnetic order, or give one to a crystal that really has none."], "caution": "The crystal's structure or ground state is in some doubt; see the notes after the results.", "structure": {"cell": {"a": 5.558, "b": 7.618, "c": 7.814, "alpha": 74.23, "beta": 79.66, "gamma": 75.75}, "sites": [["N", "2i", 0.1003, 0.2482, 0.903], ["N", "2i", 0.1116, 0.9541, 0.245], ["H", "2i", -0.0367, 0.3486, 0.9465], ["H", "2i", -0.0095, 0.0452, 0.3107], ["H", "2i", 0.089, 0.7409, 0.4869], ["H", "2i", 0.1377, 0.4306, 0.6433], ["H", "2i", 0.2609, 0.252, 0.9459], ["H", "2i", 0.2709, 0.6688, 0.298], ["H", "2i", 0.2852, 0.9798, 0.235], ["H", "2i", 0.2955, 0.1954, 0.6604], ["Cu", "1a", 0, 0, 0], ["C", "2i", 0.0999, 0.7598, 0.3426], ["C", "2i", 0.1249, 0.2861, 0.7058], ["O", "2i", 0.2533, 0.3481, 0.2535], ["O", "2i", 0.3463, 0.5754, 0.8429], ["O", "2i", 0.3929, 0.8422, 0.6099], ["O", "2i", 0.4349, 0.8394, 0.9066], ["Cl", "2i", 0.4809, 0.7247, 0.7752]], "relaxed_in": "r²SCAN+U+rVV10 (U = 3 eV on Cu)", "starting_structure": "a measured one from the Crystallography Open Database"}, "values": {"sites": {"N1": {"Vzz_1e21_V_per_m2": -5.65, "asymmetry": 0.4, "isotope": "14N", "quadrupole_coupling_size_MHz": 2.79, "highest_NQR_line_MHz": 2.37}, "N2": {"Vzz_1e21_V_per_m2": -5.91, "asymmetry": 0.32, "isotope": "14N", "quadrupole_coupling_size_MHz": 2.92, "highest_NQR_line_MHz": 2.43}, "H1": {"Vzz_1e21_V_per_m2": 3.34, "asymmetry": 0.09, "isotope": "2H", "quadrupole_coupling_size_MHz": 0.231, "highest_NQR_line_MHz": 0.178}, "H2": {"Vzz_1e21_V_per_m2": 3.38, "asymmetry": 0.09, "isotope": "2H", "quadrupole_coupling_size_MHz": 0.234, "highest_NQR_line_MHz": 0.18}, "H3": {"Vzz_1e21_V_per_m2": 2.72, "asymmetry": 0.07, "isotope": "2H", "quadrupole_coupling_size_MHz": 0.188, "highest_NQR_line_MHz": 0.144}, "H4": {"Vzz_1e21_V_per_m2": 2.74, "asymmetry": 0.05, "isotope": "2H", "quadrupole_coupling_size_MHz": 0.19, "highest_NQR_line_MHz": 0.144}, "H5": {"Vzz_1e21_V_per_m2": 3.34, "asymmetry": 0.11, "isotope": "2H", "quadrupole_coupling_size_MHz": 0.231, "highest_NQR_line_MHz": 0.179}, "H6": {"Vzz_1e21_V_per_m2": 2.67, "asymmetry": 0.06, "isotope": "2H", "quadrupole_coupling_size_MHz": 0.184, "highest_NQR_line_MHz": 0.141}, "H7": {"Vzz_1e21_V_per_m2": 3.48, "asymmetry": 0.11, "isotope": "2H", "quadrupole_coupling_size_MHz": 0.241, "highest_NQR_line_MHz": 0.187}, "H8": {"Vzz_1e21_V_per_m2": 2.67, "asymmetry": 0.05, "isotope": "2H", "quadrupole_coupling_size_MHz": 0.184, "highest_NQR_line_MHz": 0.141}, "Cu": {"Vzz_1e21_V_per_m2": -7.57, "asymmetry": 0.2, "Vzz_axis": "at 90° to its shortest bond (to N)", "isotope": "63Cu", "quadrupole_coupling_size_MHz": 40.3, "highest_NQR_line_MHz": 20.3}, "C1": {"Vzz_1e21_V_per_m2": 3.1, "asymmetry": 0.26}, "C2": {"Vzz_1e21_V_per_m2": 2.95, "asymmetry": 0.28}, "O1": {"Vzz_1e21_V_per_m2": 19.4, "asymmetry": 0.01, "isotope": "17O", "quadrupole_coupling_size_MHz": 12.0, "highest_NQR_line_MHz": 3.61}, "O2": {"Vzz_1e21_V_per_m2": 19.5, "asymmetry": 0.07, "isotope": "17O", "quadrupole_coupling_size_MHz": 12.0, "highest_NQR_line_MHz": 3.61}, "O3": {"Vzz_1e21_V_per_m2": 19.4, "asymmetry": 0.05, "isotope": "17O", "quadrupole_coupling_size_MHz": 12.0, "highest_NQR_line_MHz": 3.61}, "O4": {"Vzz_1e21_V_per_m2": 20.0, "asymmetry": 0.05, "isotope": "17O", "quadrupole_coupling_size_MHz": 12.4, "highest_NQR_line_MHz": 3.7}, "Cl": {"Vzz_1e21_V_per_m2": 1.03, "asymmetry": 0.22, "isotope": "35Cl", "quadrupole_coupling_size_MHz": 2.03, "highest_NQR_line_MHz": 1.02}}}, "ground_state": {"method": "r²SCAN+U+rVV10", "program": "dft", "energy_above_hull_meV_per_atom": 599, "magnetic_order": "ferromagnetic", "kind_of_order_is_decided_in_this_method": false}, "notes_on_the_results": {"notes": ["By Löwdin's projections, Cu's d orbitals hold 9.36 electrons, and dxy + dx²−y² − (dxz + dyz)/2 − dz² is −0.57, with z along the axis of Vzz. These counts move charge from anions to cations, so they compare only between sites with like neighbours, and to about 0.03 electron. A positive imbalance makes Vzz more positive, but uneven p orbitals, which aren't counted, often outweigh it.", "The remaining notes are on the crystal's structure and ground state.", "Its volume ends 8% smaller than in the measured structure from which it began. The calculation leaves out thermal and zero-point expansion.", "The lowest calculated mixture of competing phases rests on the fitted energy of Cu, with which that metal's compounds are usually off by 0.1 eV for each of its atoms, and seldom by over 0.3. Alloys and other metal-rich compounds of Cu are left out in r²SCAN+U+rVV10, and one of them might lower the mixture.", "The magnetic order is undecided, since the lowest states are too close to rank with confidence.", "The gap depends on the order: in r²SCAN+U+rVV10 and on the same k-points, another state, with opposed spins and no net moment, has a gap that is 0.06 eV wider.", "The electrons with a U may settle in several states, and this is the lowest that a search found in this cell."]}, "run_times": {"this_property": ["r²SCAN+U+rVV10 single point with electric field gradients (35 atoms, 144 k-points, spin-polarised): 75 s on 16 vCPUs (Intel Xeon).", "r²SCAN+U+rVV10 single point (35 atoms, 144 k-points, spin-polarised): 1.8 min on 16 vCPUs (Intel Xeon).", "Together these used 49 vCPU-minutes."]}}